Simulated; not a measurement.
{"formula": "Ni2B", "space_group": "C2/m", "property": "optical response and colour of a metal", "method": {"name": "r²SCAN", "program": "dft", "known_error": "In our tests on 21 metals, its reflectance near 633 nm missed the measured one by 4 percentage points in the median, but by 19 to 28 in copper, TiN and AuAl₂, and in an earlier test by 38 in VN."}, "notes": ["The spectrum is that of independent particles, without local fields or spin–orbit coupling. The free electrons' damping isn't calculated, but taken as 0.1 eV. The transitions between bands are smeared by 0.1 eV, and their lifetimes, which would smooth peaks and dips, are left out.", "A reflectance is a flat surface's at normal incidence, and the colour is that of its mirror reflection in daylight. They and ε are means over polarisations. The film is free-standing and has that mean ε, and the sunlight is AM1.5G. The sphere is far smaller than the wavelength, and a value for a range is a mean over photon energy.", "The lowest plasmon is taken as the first energy at which ε₁ rises through zero with an ε₂ under 2, or under 5 if that zero is sharp. The strongest peak of energy loss can lie far higher. Over 8 eV ε₁ often grazes zero, so the plasmon can be many eV wide, and another zero could have counted. Its energy hasn't been tested against measurement."], "values": {"unscreened_plasma_energy_of_free_electrons_eV": 4.25, "least_unscreened_plasma_energy_over_polarisations_eV": 3.95, "polarisation_of_plasmon_and_onset": "in the direction in which the crystal conducts best", "lowest_plasmon_eV": 22.43, "interband_onset_eV": null, "reflectance_percent": {"450 nm": 53, "550 nm": 57, "633 nm": 60, "650 nm": 61}, "permittivity_at_633_nm": {"ε1": -5.3, "ε2": 20}, "interband_ε2": {"0.5 eV": 64, "0.75 eV": 49, "1 eV": 40, "1.25 eV": 35, "1.5 eV": 28, "2 eV": 20, "3 eV": 11, "5 eV": 8.2}, "plasmonic_quality_−ε1/ε2_at_633_nm": 0.26, "colour_CIELAB": {"L*": 80, "a*": 1, "b*": 4, "C*": 4}, "sunlight_absorbed_by_an_opaque_piece_percent": 38, "daylight_through_a_10_nm_film_percent": 24, "width_of_hyperbolic_range_eV": 0.0, "absorption_of_a_small_sphere_in_water_um2_per_um3": {"400 to 700 nm": 18, "700 to 1350 nm": 4.5}, "mean_interband_ε2_from_800_to_2500_nm": 42}, "structure": {"cell": {"a": 9.437, "b": 2.892, "c": 3.975, "beta": 100.95}, "sites": [["Ni", "4i", 0.0782, 0, 0.2881], ["Ni", "4i", 0.3488, 0, 0.1729], ["B", "4i", 0.2707, 0, 0.6426]], "relaxed_in": "r²SCAN", "starting_structure": "a calculated one from the Alexandria database"}, "ground_state": {"method": "r²SCAN", "program": "dft", "energy_above_hull_meV_per_atom": 62, "magnetic_order": "none"}, "notes_on_the_results": {"notes": ["The free electrons' plasma energy is 4.25 eV (4.5 perpendicular to the ab plane, 4.2 along b and 3.9 along a). The plasmon is given for light polarised in the direction in which the crystal conducts best. That polarisation's ε₁ first rises through zero at 3.73 eV, but with an ε₂ of 7.9 that is too damped to count as a plasmon. The lowest zero that is sharp, or has little loss, is the plasmon at 22.43 eV.", "Up to 8 eV, the mean ε₂ of the transitions between bands has a local peak of 6.4 at 6.8 eV. For light polarised in the direction in which the crystal conducts best, the ε₂ of the transitions between bands is already over 1 at 0.3 eV, the lowest energy that is looked at, so no onset is given. A clear window, in which it stays under 1 just above the plasmon, is looked for only where the plasmon lies under 5 eV.", "At 633 nm, depending on the polarisation, the reflectance runs from 59 to 61%, a contrast of 2 points.", "The absorption of a small sphere of it in water has no strong, clear peak between 0.5 and 5 eV, but rises to 52 μm² per μm³ by 5 eV. The sphere's plasmon needs ε₁ near −3.5 and a small ε₂.", "From 3.24 eV to 5.46 eV, ε₁ is negative for one polarisation and positive for another, and that is the widest of several such stretches. But to count as hyperbolic it has to be larger in size than ε₂ in both, and no such range is 0.05 eV wide. Within that stretch it comes nearest at 5.15 eV, where ε is −2.1 + 9.2i at 31° from a and 1.8 + 7.6i along b.", "The remaining notes are on the crystal's structure and ground state.", "The crystal lies 62 meV per atom above another structure of this formula, a measured one (COD 1511265) in space group I4/mcm."]}, "run_times": {"this_property": ["r²SCAN single point with independent-particle optics (6 atoms, 1,152 k-points, 576-point k-mesh for the optics, 80 bands, k·p interpolation between the k-points): 64 s on 4 vCPUs (AMD EPYC)."]}}